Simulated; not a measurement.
{"formula": "Sc2MnB6", "space_group": "Pbam", "property": "orbital make-up of the electronic states", "method": {"name": "r²SCAN, with Löwdin's projections of the states", "program": "our DFT code", "known_error": "In our tests on 61 crystals, our DFT code and VASP agreed within 0.05 eV on a centre and 1 point on a share nine times in ten, but another choice of orbitals often changes a share by 10 to 60% of itself, and typically moves a centre by 0.1 eV, or by 0.3 for an early metal's d and 0.7 for a metal's p."}, "notes": ["Our DFT code projects the states on free atoms' orbitals, made orthogonal by Löwdin's method, and our own script averages over energy, so counts and shares are approximate.", "A shell's centre is the mean energy of the middle 80% of its filled states, over all its element's atoms, and its marks are the means around their 10% and 90% points. Its count includes its share of the bonds, so a formally empty shell has one too.", "Energies are from the Fermi level, and states are counted down to −12 eV, or −17 for Sc 3d and B 2p. A shell may have gaps between its marks, so its centre is a mean and needn't be a level. Weight in a distant band can pull a mark far out, and the centre too.", "Densities of states are of both spins, and are converged to about 5%, except beside narrow peaks and in dips. Those at the Fermi level are averaged over about 0.1 eV, so beside a steep edge they take in its tail.", "The rest of the states lies in shells that aren't named, such as most elements' outer s, or in no orbital, as between the atoms. Most metals' empty p shells aren't projected on, so their neighbours' counts and shares take in part of that weight.", "The d shell of Sc is wide enough to take in part of the neighbours' states, so its weight in the filled states and at the Fermi level can be too high.", "The remaining notes are on the crystal's structure and ground state.", "r²SCAN can give a metal moments that are too large, or that the real one lacks, and can choose the wrong order."], "values": {"filled_shells": {"Sc 3d": {"electrons_per_atom": 1.9, "centre_eV": -3.42, "lower_mark_eV": -8.8, "upper_mark_eV": -0.8}, "Mn 3d": {"electrons_per_atom": 5.7, "centre_eV": -2.83, "lower_mark_eV": -5.8, "upper_mark_eV": -1.0}, "B 2p": {"electrons_per_atom": 2.6, "centre_eV": -4.73, "lower_mark_eV": -9.6, "upper_mark_eV": -2.0}}, "states_at_the_fermi_level_per_eV_per_atom": 0.14, "mean_states_per_eV_per_atom_in_ranges_from_the_fermi_level": {"−1.5 to 0 eV": 0.2, "−0.3 to 0 eV": 0.088, "0 to 0.3 eV": 0.27, "0 to 1.5 eV": 0.33}, "shares_at_the_fermi_level_percent": {"Mn 3d": 37, "Sc 3d": 35, "B 2p": 25, "the rest": 3}, "states_at_the_fermi_level_per_eV_per_atom_of_its_element": {"Sc 3d": 0.21, "Mn 3d": 0.46, "B 2p": 0.051}}, "structure": {"cell": {"a": 8.847, "b": 11.154, "c": 3.33}, "sites": [["Sc", "4g", 0.0567, 0.1285, 0], ["Sc", "4g", 0.1803, 0.4148, 0], ["Mn", "4g", 0.1394, 0.6802, 0], ["B", "4h", 0.02, 0.288, 0.5], ["B", "4h", 0.0529, 0.5656, 0.5], ["B", "4h", 0.102, 0.972, 0.5], ["B", "4h", 0.1306, 0.8169, 0.5], ["B", "4h", 0.2064, 0.2362, 0.5], ["B", "4h", 0.2494, 0.0793, 0.5]], "relaxed_in": "r²SCAN", "starting_structure": "a calculated one from the Open Quantum Materials Database"}, "ground_state": {"method": "r²SCAN", "program": "our DFT code", "energy_above_hull_meV_per_atom": 0, "magnetic_order": "antiferromagnetic"}, "notes_on_the_results": {"notes": ["Within 1.5 eV of the Fermi level the density of states, per eV and atom and averaged over about 0.1 eV, is highest (0.48) at +0.55 eV. It stays above half of that from +0.12 to +1.13 eV. Within 1.5 eV of the Fermi level it is lowest (0.083) at −0.25 eV."]}, "run_times": {"this_property": ["Our DFT code, r²SCAN single point with density of states (36 atoms, 176 k-points, 960-point k-mesh for the density of states, spin-polarised): 9.4 min on 16 vCPUs (AMD EPYC)."]}}